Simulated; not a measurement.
{"formula": "CaIr2Zn9", "space_group": "I4_1/amd", "property": "relaxed structure and formation energy", "method": {"name": "r²SCAN", "program": "dft", "known_error": "On alloys and other crystals with few anions or none in our tests, it missed measured formation enthalpies by 0.05 eV per atom and volumes by 1.5% on average. Its competing phases and elements may have used any of our builds. Put on one zero, their energies agreed within 0.13 meV per atom in nine of ten, but about one magnetic run in fifty ended in another state."}, "notes": ["A learned potential took the relaxation's first steps, and DFT finished it. No distortion of lower symmetry was looked for, except any that an order of spins or orbitals brings, so the crystal may be unstable against one.", "The values with spin–orbit coupling rest on a further run, with no atom moved. All the others leave it out.", "The hull is built from a list of measured and predicted phases of these elements, in the same method. Most of those were relaxed by a learned potential and then loosely by DFT, which in a few left the potential's cell as it was.", "In our tests the cohesive energies of 22 transition metals missed by 0.4 eV per atom on average, and a compound carries its elements' errors in proportion.", "The states at the Fermi level are averaged over about 0.1 eV.", "A label such as Zn1 counts that element's sites, in the structure's order.", "The formation energy is relative to fcc Ca, fcc Ir and hcp Zn.", "Our list of phases has no other structure of this formula, so none was compared."], "structure": {"origin_choice": 2, "cell": {"a": 10.455, "c": 6.897}, "sites": [["Ca", "4a", 0, 0.75, 0.125], ["Ir", "8d", 0, 0, 0.5], ["Zn", "4b", 0, 0.25, 0.375], ["Zn", "32i", 0.1219, 0.0414, 0.1831]], "relaxed_in": "r²SCAN", "before_relaxation": {"source": "a calculated one from the Alexandria database", "space_group": "I4_1/amd", "origin_choice": 2, "cell": {"a": 10.581, "c": 7.001}, "sites": [["Ca", "4a", 0, 0.75, 0.125], ["Ir", "8d", 0, 0, 0.5], ["Zn", "4b", 0, 0.25, 0.375], ["Zn", "32i", 0.1216, 0.042, 0.1829]]}}, "values": {"formation_energy_eV_per_atom": -0.289, "energy_above_hull_meV_per_atom": 27, "cohesive_energy_eV_per_atom": 2.75, "band_gap_eV": 0.0, "states_at_fermi_level_per_eV_per_atom": 0.36, "unenhanced_sommerfeld_coefficient_mJ_per_K2_per_mol_of_atoms": 0.84, "density_g_per_cm3": 8.92, "volume_Å3_per_atom": 15.71, "magnetic_order": "none", "formation_energy_with_spin_orbit_eV_per_atom": -0.283, "band_gap_with_spin_orbit_eV": 0.0, "states_at_fermi_level_with_spin_orbit_per_eV_per_atom": 0.38, "dimensions_of_bonding": 3, "is_polar": false, "nearest_neighbours_Å": {"Zn–Zn": 2.55, "Ir–Zn": 2.57, "Ca–Zn": 3.3}, "neighbours": {"Ca": "18 Zn (8 at 3.30, 8 at 3.33 and 2 at 3.45 Å) and 4 Ir at 3.68 Å", "Ir": "10 Zn (4 at 2.57, 4 at 2.60 and 2 at 2.75 Å) and 2 Ca at 3.68 Å", "Zn1": "4 Ir at 2.75 Å, 8 Zn at 2.85 Å and 2 Ca at 3.45 Å", "Zn2": "8 Zn at 2.55 to 2.94 Å, 2 Ir at 2.57 and 2.60 Å and 2 Ca at 3.30 and 3.33 Å"}, "lowest_mixture_of_other_formulas": [{"formula": "Ca2Ir3Zn14", "space_group": "R-3m", "share_of_atoms": 0.792, "formation_energy_eV_per_atom": -0.333, "structure_is_from": "our own calculations"}, {"formula": "IrZn4", "space_group": "C2/c", "share_of_atoms": 0.208, "formation_energy_eV_per_atom": -0.25, "structure_is_by_analogy": true}], "energy_above_that_mixture_meV_per_atom": 27}, "notes_on_the_results": {"notes": ["The relaxed crystal is itself among the listed phases, one from Alexandria.", "No lower state came from starting with parallel or opposed spins."]}, "run_times": {"relaxation_and_ground_state": ["The learned potential PET-MAD, first guess at the structure, which DFT may not use (24 atoms): 9 s on 4 vCPUs (AMD EPYC).", "r²SCAN single point, 2 runs (24 atoms): 35 s (32 k-points, spin-polarised) and 39 s (96 k-points, light settings) on 4 vCPUs (Intel Xeon).", "r²SCAN single point, 10 runs: from 8 s (24 atoms, 96 k-points, spin-polarised, light settings) to 2.5 min (48 atoms, 108 k-points, spin-polarised, light settings) on 16 vCPUs, summing to 6.9 min.", "r²SCAN relaxation (24 atoms, 96 k-points, 5 steps): 19 s on 16 vCPUs (Intel Xeon).", "r²SCAN single point with band energies (24 atoms, 160 k-points, bands at 81 k-points): 84 s on 16 vCPUs (Intel Xeon).", "r²SCAN single point with density of states (24 atoms, 45 k-points, 360-point k-mesh for the density of states): 24 s on 16 vCPUs (Intel Xeon).", "r²SCAN+SOC single point with density of states (24 atoms, 45 k-points, 360-point k-mesh for the density of states): 78 s on 16 vCPUs (Intel Xeon).", "Together these used 2.9 vCPU-hours."]}}